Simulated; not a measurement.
{"formula": "PaGeO4Br", "space_group": "C2/m", "property": "Bader charges", "method": {"name": "r²SCAN, with Bader's analysis of the density", "program": "our DFT code", "known_error": "In our tests on over 100 crystals, our DFT code's and VASP's mean charges of an element differed by 0.01 e in the median, and by about 0.3 e at most, in perchlorates, where our DFT code's match a calculation with all the electrons."}, "notes": ["A Bader charge is not an oxidation state: in a salt it's usually smaller, and in an alloy it also counts how the atoms share the space.", "Our own script averages the atoms' charges, and gives any maximum of the density on a bond between two like atoms of a non-metal or metalloid to those atoms.", "The values leave out spin–orbit coupling.", "The remaining notes are on the crystal's structure and ground state.", "Few compounds of Pa have been made, so a missing competing phase is likelier than usual.", "Where empty 5f levels set the gap, that in r²SCAN can be far narrower than a hybrid functional's, and we haven't tested it against measurement.", "With spin–orbit coupling a gap in r²SCAN is usually too narrow, so it needn't be nearer the real one than the gap without."], "structure": {"cell": {"a": 10.325, "b": 6.893, "c": 6.799, "beta": 106.71}, "sites": [["Pa", "4i", 0.249, 0, 0.1462], ["Ge", "4i", 0.365, 0, 0.731], ["O", "4i", 0.2957, 0, 0.4667], ["O", "4i", 0.46, 0, 0.2057], ["O", "8j", 0.1989, 0.3095, 0.1483], ["Br", "4i", 0.0137, 0, 0.7587]], "relaxed_in": "r²SCAN", "starting_structure": "a calculated one from the Alexandria database"}, "values": {"mean_charges_e": {"Pa": 3.0, "Ge": 2.52, "O": -1.24, "Br": -0.57}, "mean_basin_volumes_Å3": {"Pa": 15.8, "Ge": 7.9, "O": 14.9, "Br": 32.3}}, "ground_state": {"method": "r²SCAN", "program": "our DFT code", "energy_above_hull_meV_per_atom": 64, "magnetic_order": "none"}, "run_times": {"this_property": ["Our DFT code, r²SCAN single point with Bader charges (14 atoms, 180 k-points): 14 s on 16 vCPUs (Intel Xeon)."]}}